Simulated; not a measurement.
{"formula": "YSe", "space_group": "Fm-3m", "property": "surface energy and work function", "of": {"face": "(1 1 0)", "termination": "half a plane of YSe, with YSe at 2.04 Å beneath it as cut"}, "method": {"name": "r²SCAN on a slab", "program": "dft", "known_error": "In our r²SCAN tests, work functions were 0.2 eV too low on average and up to 0.7 (37 faces of 16 crystals), and five elements' mean surface energies within 21% of measurement; compounds' are untested."}, "notes": ["The surface stress is rough: in our test on one face of a metal, it went from 0.8 to 1.9 N/m with the mesh and the thickness.", "The cut leaves half of one plane on each side, and a face that ends in a whole plane can have very different values.", "The cut breaks 17.1 Y–Se (2.88 Å) bonds per nm², for the two new faces together.", "The slab is bare and stoichiometric. A learned potential (PET-OMat) chose its cut and starting positions, from which r²SCAN relaxed it. A reconstruction may have been missed, and no other thickness was tried."], "values": {"surface_energy_J_per_m2": 0.81, "work_function_eV": 2.46, "tensile_surface_stress_averaged_over_directions_N_per_m": 1.0, "outer_atoms_move_out_from_slab_middle_A": {"Y": -0.39, "Se": 0.15}}, "structure": {"cell": {"a": 5.76}, "sites": [["Y", "4a", 0, 0, 0], ["Se", "4b", 0.5, 0.5, 0.5]], "relaxed_in": "r²SCAN", "starting_structure": "a measured one from the Crystallography Open Database", "slab": {"atoms": 32, "thickness_A": 16.3, "surface_cell": {"a": 5.76, "b": 8.15, "gamma": 90.0}}}, "ground_state": {"method": "r²SCAN", "program": "dft", "energy_above_hull_meV_per_atom": 0, "magnetic_order": "none"}, "notes_on_the_results": {"notes": ["Another cut of this face gives 0.94 J/m²."]}, "run_times": {"this_property": ["The learned potential PET-OMat, first guess at the structure, which DFT may not use (2 atoms): 10 s on 4 vCPUs (Intel Xeon).", "The learned potential PET-OMat, screening and relaxations of candidate slabs, 3 runs (at most 112 atoms): from 14 s (1 face) to 37 s (7 faces) on 16 vCPUs, summing to 71 s.", "r²SCAN relaxation in a fixed cell, 5 runs (cell with vacuum): from 10 s (10 atoms, 81 k-points, 5 steps) to 48 s (32 atoms, 35 k-points, 6 steps) on 16 vCPUs (AMD EPYC), summing to 2.2 min.", "r²SCAN single point, 7 runs: from 26 s (2 atoms, 4,508 k-points) to 52 s (4 atoms, 2,240 k-points) on 4 vCPUs (AMD EPYC), summing to 4.4 min.", "r²SCAN single point, 3 runs (cell with vacuum): from 24 s (16 atoms, 140 k-points) to 51 s (32 atoms, 70 k-points) on 16 vCPUs (AMD EPYC), summing to 1.8 min.", "Together these used 1.7 vCPU-hours.", "These runs were for 5 cuts of its faces together."]}}